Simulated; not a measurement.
{"formula": "CaAu9Bi2", "space_group": "R-3m", "property": "Mössbauer parameters", "of": {"nucleus": "197Au"}, "method": {"name": "r²SCAN", "program": "dft", "known_error": "Those of linear gold(I) were 11 to 38% too small, and those of square-planar gold(III) up to 1.9 mm/s off, most of all where the measured one is near zero."}, "notes": ["Spin–orbit coupling is left out, which can move the gradients at and beside Au and Bi. In our tests it moved some heavy elements' by next to nothing, and Bi's in Bi₂Se₃ by over half."], "values": {"sites": {"Au1": {"isomer_shift_mm_per_s": null, "quadrupole_splitting_mm_per_s": -2.26, "Vzz_1e21_V_per_m2": -21.3, "asymmetry": 0, "Vzz_axis": "along c"}, "Au2": {"isomer_shift_mm_per_s": null, "quadrupole_splitting_mm_per_s": -2.96, "Vzz_1e21_V_per_m2": -28.0, "asymmetry": 0, "Vzz_axis": "along c"}, "Au3": {"isomer_shift_mm_per_s": null, "quadrupole_splitting_mm_per_s": -2.4, "Vzz_1e21_V_per_m2": -21.9, "asymmetry": 0.47, "Vzz_axis": "at 32° to its shortest bond (to Au)"}}}, "structure": {"cell": {"a": 5.613, "c": 27.903}, "sites": [["Ca", "3a", 0, 0, 0], ["Au", "3b", 0, 0, 0.5], ["Au", "6c", 0, 0, 0.3333], ["Au", "18h", 0.1657, 0.8343, 0.2508], ["Bi", "6c", 0, 0, 0.148]], "relaxed_in": "r²SCAN", "starting_structure": "a calculated one from the Alexandria database"}, "ground_state": {"method": "r²SCAN", "program": "dft", "energy_above_hull_meV_per_atom": 35, "magnetic_order": "none"}, "notes_on_the_results": {"notes": ["The parameters are for atoms at rest. Velocities are for the γ ray of 77.3 keV. The splitting has the sign of eQVzz, for the ground level's tabulated quadrupole moment Q of +547 mb (Stone, IAEA, INDC(NDS)-0833, 2021). A site's number counts its element's sites in the structure's order.", "At Au1 the isomer shift comes out as +0.57 mm/s.", "At Au2 the isomer shift comes out as +1.47 mm/s.", "At Au3 the isomer shift comes out as +0.62 mm/s.", "By Löwdin's projections in the DFT code, Au1's d orbitals hold 9.76 electrons, and dxy + dx²−y² − (dxz + dyz)/2 − dz² is −0.01, with z along the axis of Vzz; Au2's d orbitals hold 9.76 electrons, and dxy + dx²−y² − (dxz + dyz)/2 − dz² is +0.04, with z along the axis of Vzz; Au3's d orbitals hold 9.74 electrons, and dxy + dx²−y² − (dxz + dyz)/2 − dz² is +0.03, with z along the axis of Vzz. These counts move charge from anions to cations, so they compare only between sites with like neighbours, and to about 0.03 electron. A positive imbalance makes Vzz more positive, but uneven p orbitals, which aren't counted, often outweigh it.", "The isomer shift is against a source in Pt, from the density at the nucleus by a straight line that is fitted to the measured shifts of 12 sites. It misses those by nearly a fifth of their range, so the shift isn't given as a value."]}, "run_times": {"this_property": ["r²SCAN single point with electric field gradients (12 atoms, 864 k-points): 3.9 min on 4 vCPUs (Intel Xeon).", "r²SCAN single point with electric field gradients on a coarser k-mesh as a check (12 atoms, 392 k-points): 56 s on 4 vCPUs (Intel Xeon).", "r²SCAN single point (12 atoms, 392 k-points): 36 s on 4 vCPUs (Intel Xeon).", "Together these used 22 vCPU-minutes."]}}